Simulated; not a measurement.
{"formula": "Y3Ir3Si", "space_group": "C2/m", "property": "relaxed structure and formation energy", "method": {"name": "r²SCAN", "program": "our DFT code", "known_error": "On alloys and other crystals with few anions or none in our tests, it missed measured formation enthalpies by 0.05 eV per atom and volumes by 1.5% on average. Its competing phases and elements may have used any of our builds. Put on one zero, their energies agreed within 0.13 meV per atom in nine of ten, but about one magnetic run in fifty ended in another state."}, "notes": ["A learned potential took the relaxation's first steps, and DFT finished it. No distortion of lower symmetry was looked for, except any that an order of spins or orbitals brings, so the crystal may be unstable against one.", "The values with spin–orbit coupling rest on a further run, with no atom moved. All the others leave it out. In our tests on six compounds, our DFT code and VASP differed by 0.01 eV per atom on average in the coupling's effect on the formation energy.", "The hull is built from a list of measured and predicted phases of these elements, in the same method. Most of those were relaxed by a learned potential and then loosely by DFT, which in a few left the potential's cell as it was.", "In our tests the cohesive energies of 22 transition metals missed by 0.4 eV per atom on average, and a compound carries its elements' errors in proportion.", "The states at the Fermi level are averaged over about 0.1 eV.", "A label such as Y1 counts that element's sites, in the structure's order.", "The formation energy is relative to hcp Y (ferromagnetic in r²SCAN, unlike the real metal; the moments lower that metal by about 40 meV per Y atom), fcc Ir and diamond Si.", "Our list of phases has no other structure of this formula, so none was compared."], "values": {"formation_energy_eV_per_atom": -0.952, "energy_above_hull_meV_per_atom": 50, "cohesive_energy_eV_per_atom": 6.44, "band_gap_eV": 0.0, "states_at_fermi_level_per_eV_per_atom": 0.44, "unenhanced_sommerfeld_coefficient_mJ_per_K2_per_mol_of_atoms": 1.04, "density_g_per_cm3": 10.17, "volume_Å3_per_atom": 20.32, "magnetic_order": "none", "formation_energy_with_spin_orbit_eV_per_atom": -0.935, "band_gap_with_spin_orbit_eV": 0.0, "states_at_fermi_level_with_spin_orbit_per_eV_per_atom": 0.47, "dimensions_of_bonding": 3, "is_polar": false, "nearest_neighbours_Å": {"Ir–Si": 2.36, "Ir–Ir": 2.67, "Y–Ir": 2.86, "Y–Si": 2.95}, "neighbours": {"Y1": "3 Si (2 at 2.95 and 1 at 3.00 Å), 7 Ir at 2.96 to 3.21 Å and 3 Y (1 at 3.57 and 2 at 3.61 Å) [1 more Si at 3.57 Å]", "Y2": "7 Ir at 2.86 to 3.12 Å and 6 Y (3 at 3.59, 1 at 3.60 and 2 at 3.61 Å)", "Y3": "6 Ir at 2.90 to 3.28 Å, 2 Si at 3.18 Å and 5 Y (1 at 3.59 and 4 at 3.61 Å)", "Ir1": "3 Si (2 at 2.36 and 1 at 2.45 Å), 2 Ir at 3.06 Å and 6 Y at 3.09 to 3.28 Å", "Ir2": "2 Ir at 2.67 and 2.68 Å and 7 Y at 2.86 to 3.06 Å", "Ir3": "1 Si at 2.41 Å, 1 Ir at 2.67 Å and 7 Y at 2.95 to 3.12 Å", "Si": "4 Ir (2 at 2.36, 1 at 2.41 and 1 at 2.45 Å) and 5 Y (2 at 2.95, 1 at 3.00 and 2 at 3.18 Å) [1 more Y at 3.57 Å]"}, "shortest_distances_of_other_pairs_Å": {"Si–Si": 3.71}, "lowest_mixture_of_other_formulas": [{"formula": "Y3Ir3Si2", "space_group": "Pnma", "share_of_atoms": 0.571, "formation_energy_eV_per_atom": -1.108, "structure_is_from": "Alexandria"}, {"formula": "Y4Ir3", "space_group": "R-3m", "share_of_atoms": 0.3, "formation_energy_eV_per_atom": -0.859, "structure_is_from": "Alexandria"}, {"formula": "YIr2", "space_group": "Fd-3m", "share_of_atoms": 0.129, "formation_energy_eV_per_atom": -0.872, "structure_is_from": "the Materials Project"}], "energy_above_that_mixture_meV_per_atom": 50}, "structure": {"cell": {"a": 10.33, "b": 4.012, "c": 14.492, "beta": 108.66}, "sites": [["Y", "4i", 0.0132, 0, 0.3801], ["Y", "4i", 0.1111, 0, 0.9265], ["Y", "4i", 0.2415, 0, 0.2218], ["Ir", "4i", 0.3311, 0, 0.4606], ["Ir", "4i", 0.3861, 0, 0.9228], ["Ir", "4i", 0.4605, 0, 0.7626], ["Si", "4i", 0.2739, 0, 0.6121]], "relaxed_in": "r²SCAN", "before_relaxation": {"source": "a calculated one from the Alexandria database", "space_group": "C2/m", "cell": {"a": 10.356, "b": 4.005, "c": 14.633, "beta": 108.45}, "sites": [["Y", "4i", 0.0127, 0, 0.3803], ["Y", "4i", 0.1107, 0, 0.9261], ["Y", "4i", 0.2421, 0, 0.2224], ["Ir", "4i", 0.3348, 0, 0.4616], ["Ir", "4i", 0.386, 0, 0.9228], ["Ir", "4i", 0.4615, 0, 0.7623], ["Si", "4i", 0.2741, 0, 0.6123]]}}, "notes_on_the_results": {"notes": ["The relaxed crystal is itself among the listed phases, one from Alexandria.", "No lower state came from starting with parallel spins."]}, "run_times": {"relaxation_and_ground_state": ["The learned potential PET-MAD, first guess at the structure, which DFT may not use (14 atoms): 17 s on 4 vCPUs (Intel Xeon).", "Our DFT code, r²SCAN single point, 5 runs (14 atoms): from 12 s (120 k-points, light settings) to 51 s (120 k-points, spin-polarised, light settings) on 4 vCPUs, summing to 2.6 min.", "Our DFT code, r²SCAN relaxation (14 atoms, 144 k-points, 6 steps): 79 s on 4 vCPUs (Intel Xeon Platinum 8488C).", "Our DFT code, r²SCAN single point with band energies (14 atoms, 192 k-points, bands at 253 k-points): 3.0 min on 4 vCPUs (Intel Xeon Platinum 8259CL).", "Our DFT code, r²SCAN single point with density of states (14 atoms, 98 k-points, 784-point k-mesh for the density of states): 20 s on 4 vCPUs (AMD EPYC 9R45).", "Our DFT code, r²SCAN+SOC single point with density of states (14 atoms, 98 k-points, 784-point k-mesh for the density of states): 4 s on one H100 GPU.", "Together these used 30 vCPU-minutes and 4 s of an H100."]}}